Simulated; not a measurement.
{"series": "Monolayers with Si on the site of an anion beside a vacancy on the site of an anion in the same plane of atoms", "what_changes": "the host", "about": "These values are gathered from the members' own records, and the series may have further members that aren't given here. A pair of members is compared in the methods that have both. The methods disagree on it if two put it in opposite orders, each by more than any stated margin, and it's otherwise too close to tell if one is within that margin. Signs are counted likewise. A percentage is null where the mean size is within the margin. Agreement between methods doesn't show that they're right.", "quantities": [{"quantity": "the neutral defect's formation energy, with every element from its own phase, in eV", "methods_and_checks": ["Plane-wave DFT, of single defects or pairs in free-standing monolayers, in cells of 72 to 252 sites at Γ, with no spin–orbit coupling. Each charge's lowest shape and spin was searched for, and charged cells are corrected to a lone defect. HSE06, r²SCAN+rVV10 and rev-vdW-DF2 are relaxed on their own lattices. The screened hybrid, whose exact exchange follows the sheet's screening, is a single point on HSE06's structure. X_Y is X on a site of Y, v a vacancy, ad an adatom and i an interstitial. The levels missed their lab check, by about 15% of the gap against 12 that were measured on substrates, and ordered those no better than chance. HSE06's type of doping was right in 24 of 26 cases. No formation energy was checked against a measurement."], "members": [{"member": "Si_S–v_S in MoS₂", "HSE06": 6.58, "r²SCAN+rVV10": 6.69, "rev-vdW-DF2": 6.32}, {"member": "Si_S–v_S in WS₂", "note": "At the charge 0, r²SCAN+rVV10 has another shape or spin than HSE06, and rev-vdW-DF2 starts from that.", "HSE06": 7.13, "r²SCAN+rVV10": 7.16, "rev-vdW-DF2": 6.83}, {"member": "Si_Se–v_Se in WSe₂", "HSE06": 6.05, "r²SCAN+rVV10": 6.01, "rev-vdW-DF2": 5.53}, {"member": "Si_Se–v_Se in MoSe₂", "HSE06": 5.74, "r²SCAN+rVV10": 5.78, "rev-vdW-DF2": 5.34}, {"member": "Si_Te–v_Te in MoTe₂", "note": "At the charge 0 the same atoms were 0.1 eV lower as another defect, in HSE06, which isn't counted.", "HSE06": 4.18, "r²SCAN+rVV10": 4.15, "rev-vdW-DF2": 3.82}], "agreement": {"margin": 0.1, "all methods": {"on_each_member's_sign": {"agree": 5, "disagree": 0}, "on_each_pair's_order": {"agree": 10, "disagree": 0}}, "r²SCAN+rVV10 against HSE06": {"on_each_member's_sign": {"agree": 5, "disagree": 0}, "on_each_pair's_order": {"agree": 10, "disagree": 0}, "mean_difference": 0.022, "mean_absolute_difference_as_percent_of_the_mean_size": 0.8, "mean_absolute_difference_in_changes_between_members_as_percent_of_their_mean_size": 5.5}, "rev-vdW-DF2 against HSE06": {"on_each_member's_sign": {"agree": 5, "disagree": 0}, "on_each_pair's_order": {"agree": 10, "disagree": 0}, "mean_difference": -0.368, "mean_absolute_difference_as_percent_of_the_mean_size": 6.2, "mean_absolute_difference_in_changes_between_members_as_percent_of_their_mean_size": 9.2}}}, {"quantity": "the (+1/0) level, in eV above the middle of each method's own gap", "methods_and_checks": ["Plane-wave DFT, of single defects or pairs in free-standing monolayers, in cells of 72 to 252 sites at Γ, with no spin–orbit coupling. Each charge's lowest shape and spin was searched for, and charged cells are corrected to a lone defect. HSE06, r²SCAN+rVV10 and rev-vdW-DF2 are relaxed on their own lattices. The screened hybrid, whose exact exchange follows the sheet's screening, is a single point on HSE06's structure. X_Y is X on a site of Y, v a vacancy, ad an adatom and i an interstitial. The levels missed their lab check, by about 15% of the gap against 12 that were measured on substrates, and ordered those no better than chance. HSE06's type of doping was right in 24 of 26 cases. No formation energy was checked against a measurement."], "members": [{"member": "Si_S–v_S in MoS₂", "note": "HSE06's gap is 2.22 eV. At the charge +1 the same atoms were 0.4 eV lower as another defect, in r²SCAN+rVV10's rough search, which isn't counted.", "HSE06": -1.05, "screened hybrid": -0.93, "r²SCAN+rVV10": -1.01, "rev-vdW-DF2": -1.02}, {"member": "Si_S–v_S in WS₂", "note": "HSE06's gap is 2.36 eV. At the charge 0, r²SCAN+rVV10 has another shape or spin than HSE06, and rev-vdW-DF2 starts from that. At the charge +1 the same atoms were 0.2 eV lower as another defect, in r²SCAN+rVV10's rough search, which isn't counted.", "HSE06": -1.33, "screened hybrid": -1.25, "r²SCAN+rVV10": -1.19, "rev-vdW-DF2": -1.12}, {"member": "Si_Se–v_Se in WSe₂", "note": "HSE06's gap is 2.08 eV. The defect overlaps its images, so this value depends on the cell's size.", "HSE06": -1.25, "screened hybrid": -1.2}, {"member": "Si_Se–v_Se in MoSe₂", "note": "HSE06's gap is 1.98 eV.", "HSE06": -1.16, "screened hybrid": -1.1, "r²SCAN+rVV10": -1.03}, {"member": "Si_Te–v_Te in MoTe₂", "note": "HSE06's gap is 1.57 eV. At the charge 0 the same atoms were 0.1 eV lower as another defect, in HSE06, which isn't counted.", "HSE06": -0.9, "screened hybrid": -0.83, "r²SCAN+rVV10": -0.79}], "agreement": {"margin": 0.1, "all methods": {"on_each_member's_sign": {"agree": 5, "disagree": 0}, "on_each_pair's_order": {"agree": 5, "disagree": 0, "too_close_to_tell": 5}}, "screened hybrid against HSE06": {"on_each_member's_sign": {"agree": 5, "disagree": 0}, "on_each_pair's_order": {"agree": 7, "disagree": 0, "too_close_to_tell": 3}, "mean_difference": 0.076, "mean_absolute_difference_as_percent_of_the_mean_size": 6.7, "mean_absolute_difference_in_changes_between_members_as_percent_of_their_mean_size": 15.1}, "r²SCAN+rVV10 against HSE06": {"on_each_member's_sign": {"agree": 4, "disagree": 0}, "on_each_pair's_order": {"agree": 5, "disagree": 0, "too_close_to_tell": 1}, "mean_difference": 0.105, "mean_absolute_difference_as_percent_of_the_mean_size": 9.5, "mean_absolute_difference_in_changes_between_members_as_percent_of_their_mean_size": 22.9}, "rev-vdW-DF2 against HSE06": {"on_each_member's_sign": {"agree": 2, "disagree": 0}, "on_each_pair's_order": {"agree": 0, "disagree": 0, "too_close_to_tell": 1}, "mean_difference": 0.12, "mean_absolute_difference_as_percent_of_the_mean_size": 10.1, "mean_absolute_difference_in_changes_between_members_as_percent_of_their_mean_size": 64.3}}}, {"quantity": "the (0/-1) level, in eV above the middle of each method's own gap", "methods_and_checks": ["Plane-wave DFT, of single defects or pairs in free-standing monolayers, in cells of 72 to 252 sites at Γ, with no spin–orbit coupling. Each charge's lowest shape and spin was searched for, and charged cells are corrected to a lone defect. HSE06, r²SCAN+rVV10 and rev-vdW-DF2 are relaxed on their own lattices. The screened hybrid, whose exact exchange follows the sheet's screening, is a single point on HSE06's structure. X_Y is X on a site of Y, v a vacancy, ad an adatom and i an interstitial. The levels missed their lab check, by about 15% of the gap against 12 that were measured on substrates, and ordered those no better than chance. HSE06's type of doping was right in 24 of 26 cases. No formation energy was checked against a measurement."], "members": [{"member": "Si_S–v_S in MoS₂", "note": "HSE06's gap is 2.22 eV.", "HSE06": -0.08, "screened hybrid": -0.14, "r²SCAN+rVV10": -0.09, "rev-vdW-DF2": -0.01}, {"member": "Si_S–v_S in WS₂", "note": "HSE06's gap is 2.36 eV. At the charge 0, r²SCAN+rVV10 has another shape or spin than HSE06, and rev-vdW-DF2 starts from that.", "HSE06": -0.25, "screened hybrid": -0.28, "r²SCAN+rVV10": -0.23, "rev-vdW-DF2": -0.22}, {"member": "Si_Se–v_Se in WSe₂", "note": "HSE06's gap is 2.08 eV.", "HSE06": -0.02, "screened hybrid": -0.06, "r²SCAN+rVV10": -0.02, "rev-vdW-DF2": 0.05}, {"member": "Si_Se–v_Se in MoSe₂", "note": "HSE06's gap is 1.98 eV.", "HSE06": 0.11, "screened hybrid": 0.06, "r²SCAN+rVV10": 0.12, "rev-vdW-DF2": 0.15}, {"member": "Si_Te–v_Te in MoTe₂", "note": "HSE06's gap is 1.57 eV. At the charge 0 the same atoms were 0.1 eV lower as another defect, in HSE06, which isn't counted.", "HSE06": 0.19, "screened hybrid": 0.28, "r²SCAN+rVV10": 0.28, "rev-vdW-DF2": 0.4}], "agreement": {"margin": 0.1, "all methods": {"on_each_member's_sign": {"agree": 2, "disagree": 0, "too_close_to_tell": 3}, "on_each_pair's_order": {"agree": 7, "disagree": 0, "too_close_to_tell": 3}}, "screened hybrid against HSE06": {"on_each_member's_sign": {"agree": 2, "disagree": 0, "too_close_to_tell": 3}, "on_each_pair's_order": {"agree": 8, "disagree": 0, "too_close_to_tell": 2}, "mean_difference": -0.018, "mean_absolute_difference_as_percent_of_the_mean_size": 41.5, "mean_absolute_difference_in_changes_between_members_as_percent_of_their_mean_size": 29.9}, "r²SCAN+rVV10 against HSE06": {"on_each_member's_sign": {"agree": 3, "disagree": 0, "too_close_to_tell": 2}, "on_each_pair's_order": {"agree": 8, "disagree": 0, "too_close_to_tell": 2}, "mean_difference": 0.022, "mean_absolute_difference_as_percent_of_the_mean_size": 20.0, "mean_absolute_difference_in_changes_between_members_as_percent_of_their_mean_size": 20.6}, "rev-vdW-DF2 against HSE06": {"on_each_member's_sign": {"agree": 3, "disagree": 0, "too_close_to_tell": 2}, "on_each_pair's_order": {"agree": 7, "disagree": 0, "too_close_to_tell": 3}, "mean_difference": 0.084, "mean_absolute_difference_as_percent_of_the_mean_size": 64.6, "mean_absolute_difference_in_changes_between_members_as_percent_of_their_mean_size": 36.4}}}]}